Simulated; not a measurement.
{"formula": "BaMg2As2", "space_group": "P-3m1", "property": "core-level shift in X-ray photoemission", "of": {"line": "Ba 3d", "reference": "barium, in space group 229"}, "method": {"name": "r²SCAN without spin–orbit coupling, with a core electron taken out of one atom in a supercell of 45 atoms, and the valence electrons relaxed (ΔSCF). Our own script subtracts the reference crystal's result", "program": "VASP 6.6.1, with our DFT code and pydefect 0.10.1 for a charged supercell's images", "known_error": "In our tests on 31 lines of mostly covalent crystals with a gap and no oxygen or halogen, it missed the measured shifts by 0.3 eV on average, usually too high, and by about 0.9 in diamond, AlN and ZnS, while in ionic oxides most shifts were about 1 eV too high."}, "notes": ["The hole leaves the supercell charged. The screening part includes a correction of +0.25 eV for its periodic images, with the electrons' permittivity of 7.8 to 8.0 that our DFT code gives in r²SCAN.", "Counted from the valence band's top, as the known error's measurements of such crystals are too, a shift tells as much of that top as of the atom's charge. Counted from the Fermi level, as most spectra are, the line would lie higher by up to that top's real distance from the conduction band. The top is r²SCAN's, whose error differs between kinds of state, so a small shift between two crystals with unlike tops may be the functional's.", "A positive shift is a higher binding energy than the reference's. The initial-state part is from the level's depth in the ground state, and the screening part is positive where the hole is screened less well than in the reference. Satellites, vibrations and surfaces are left out.", "The level's depth is from the crystal's own cell, and the screening part from two runs of the supercell with the same settings, with the hole and without. There the hole's atom is a species of its own, and the others may have softer PAW files.", "The reference was calculated at its measured structure.", "The remaining notes are on the crystal's structure and ground state.", "The gap in r²SCAN+rVV10 is typically 20 to 30% too narrow, by our tests."], "values": {"binding_energy_from_the_valence_band_top_eV": 779.52, "binding_energy_shift_eV": -0.98, "initial_state_part_eV": -2.04, "screening_part_eV": 1.06, "counted_from": "the valence band's top", "reference_counted_from": "the Fermi level"}, "structure": {"cell": {"a": 4.47, "c": 7.724}, "sites": [["Ba", "1a", 0, 0, 0], ["Mg", "2d", "1/3", "2/3", 0.3772], ["As", "2d", "1/3", "2/3", 0.7265]], "relaxed_in": "r²SCAN+rVV10", "starting_structure": "a calculated one from the Materials Project"}, "ground_state": {"method": "r²SCAN+rVV10", "program": "our DFT code", "energy_above_hull_meV_per_atom": 0, "magnetic_order": "none"}, "run_times": {"this_property": ["Our DFT code, r²SCAN DFPT permittivity and Born charges with their ground state (5 atoms, 196 k-points, 196-point k-mesh for the density and further k-points of its own for the field's response): 18 s on 16 vCPUs (AMD EPYC).", "pydefect, image-charge correction: 1 s on 4 vCPUs (Intel Xeon).", "Its runs, timed or not, include those on its reference."]}}